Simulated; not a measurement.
{"formula": "LiTl2MoF6", "space_group": "Fm-3m", "property": "Bader charges", "method": {"name": "r²SCAN+U (U = 2.7 eV on Mo), with Bader's analysis of the density", "program": "our DFT code", "known_error": "In our tests on over 100 crystals, our DFT code's and VASP's mean charges of an element differed by 0.01 e in the median, and by about 0.3 e at most, in perchlorates, where our DFT code's match a calculation with all the electrons."}, "notes": ["A Bader charge is not an oxidation state: in a salt it's usually smaller, and in an alloy it also counts how the atoms share the space.", "Our own script averages the atoms' charges, and gives any maximum of the density on a bond between two like atoms of a non-metal or metalloid to those atoms.", "The values leave out spin–orbit coupling.", "The remaining notes are on the crystal's structure and ground state.", "The gap in r²SCAN+U may be too narrow, but a U on Mo or W can also open a gap in a crystal that is really a metal.", "r²SCAN+U can choose the wrong magnetic order, or give one to a crystal that really has none."], "caution": "The crystal's structure or ground state is in some doubt; see the notes after the results.", "structure": {"cell": {"a": 8.361}, "sites": [["Li", "4a", 0, 0, 0], ["Tl", "8c", 0.25, 0.25, 0.25], ["Mo", "4b", 0.5, 0.5, 0.5], ["F", "24e", 0.2518, 0, 0]], "relaxed_in": "r²SCAN+U (U = 2.7 eV on Mo)", "starting_structure": "a calculated one from the Alexandria database"}, "values": {"mean_charges_e": {"Li": 0.93, "Tl": 0.88, "Mo": 2.14, "F": -0.81}, "mean_basin_volumes_Å3": {"Li": 3.2, "Tl": 24.9, "Mo": 12.1, "F": 13.5}}, "ground_state": {"method": "r²SCAN+U", "program": "our DFT code", "energy_above_hull_meV_per_atom": 0, "magnetic_order": "ferromagnetic", "kind_of_order_is_decided_in_this_method": false}, "notes_on_the_results": {"notes": ["The remaining notes are on the crystal's structure and ground state.", "The magnetic order is undecided, since the lowest states are too close to rank with confidence.", "The gap depends on the order: in r²SCAN+U and on the same k-points, another state, with opposed spins and no net moment, has a gap that is 0.06 eV wider."]}, "run_times": {"this_property": ["Our DFT code, r²SCAN+U single point with Bader charges (10 atoms, 432 k-points, spin-polarised): 30 s on 4 vCPUs (Intel Xeon)."]}}